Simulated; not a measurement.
{"formula": "Sr2AlWO6", "space_group": "I4/mmm", "property": "Bader charges", "method": {"name": "r²SCAN+U (U = 3 eV on W), with Bader's analysis of the density", "program": "our DFT code", "known_error": "In our tests on over 100 crystals, our DFT code's and VASP's mean charges of an element differed by 0.01 e in the median, and by about 0.3 e at most, in perchlorates, where our DFT code's match a calculation with all the electrons."}, "notes": ["Sites are numbered by element in the order of the structure's list, and are given only where an element's atoms differ by 0.05 e or more.", "A Bader charge is not an oxidation state: in a salt it's usually smaller, and in an alloy it also counts how the atoms share the space.", "Our own script averages the atoms' charges, and gives any maximum of the density on a bond between two like atoms of a non-metal or metalloid to those atoms.", "The values leave out spin–orbit coupling.", "The remaining notes are on the crystal's structure and ground state.", "The gap in r²SCAN+U may be too narrow, but a U on Mo or W can also open a gap in a crystal that is really a metal.", "The magnetic orders were compared without spin–orbit coupling, which is strong on W, and can change which is lowest.", "r²SCAN+U can choose the wrong magnetic order, or give one to a crystal that really has none.", "A U can give moments to a compound with one d electron that really has none, as it does the metal SrVO₃, and VO₂, whose ions really pair."], "caution": "The crystal's structure or ground state is in some doubt; see the notes after the results.", "values": {"mean_charges_e": {"Sr": 1.62, "Al": 2.6, "W": 2.84, "O": -1.45}, "charges_of_unlike_sites_e": {"O1": -1.41, "O2": -1.47}, "mean_basin_volumes_Å3": {"Sr": 15.2, "Al": 3.2, "W": 9.3, "O": 12.4}}, "structure": {"cell": {"a": 5.54, "c": 7.626}, "sites": [["Sr", "4d", 0, 0.5, 0.25], ["Al", "2a", 0, 0, 0], ["W", "2b", 0, 0, 0.5], ["O", "4e", 0, 0, 0.2503], ["O", "8h", 0.2437, 0.2437, 0]], "relaxed_in": "r²SCAN+U (U = 3 eV on W)", "starting_structure": "a calculated one, made by putting other elements into a structure from the Materials Project or the Crystallography Open Database and relaxing it with the learned potential PET-OMat"}, "ground_state": {"method": "r²SCAN+U", "program": "our DFT code", "energy_above_hull_meV_per_atom": 15, "magnetic_order": "antiferromagnetic"}, "notes_on_the_results": {"notes": ["The remaining notes are on the crystal's structure and ground state.", "The crystal's relaxation began in space group C2/m with 10 atoms in the primitive cell, and ended within 0.03 Å of the higher symmetry of space group I4/mmm.", "The lowest calculated mixture of competing phases rests on the fitted energy of W, with which that metal's compounds are usually off by 0.1 eV for each of its atoms, and seldom by over 0.3. Alloys and other metal-rich compounds of W are left out in r²SCAN+U, and one of them might lower the mixture."]}, "run_times": {"this_property": ["Our DFT code, r²SCAN+U single point with Bader charges (20 atoms, 150 k-points, spin-polarised): 32 s on 16 vCPUs (AMD EPYC)."]}}